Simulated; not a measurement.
{"formula": "KNaZnH4", "space_group": "P2_1/m", "property": "orbital make-up of the electronic states", "method": {"name": "r²SCAN, with Löwdin's projections of the states", "program": "our DFT code", "known_error": "In our tests on 61 crystals, our DFT code and VASP agreed within 0.05 eV on a centre and 1 point on a share nine times in ten, but another choice of orbitals often changes a share by 10 to 60% of itself, and typically moves a centre by 0.1 eV, or by 0.3 for an early metal's d and 0.7 for a metal's p."}, "notes": ["Our DFT code projects the states on free atoms' orbitals, made orthogonal by Löwdin's method, and our own script averages over energy, so counts and shares are approximate.", "A shell's centre is the mean energy of the middle 80% of its filled states, over all its element's atoms, and its marks are the means around their 10% and 90% points. Its count includes its share of the bonds, so a formally empty shell has one too.", "In our tests against measurement (in arXiv:1505.05245 and arXiv:2007.11150), r²SCAN put the d states of Zn and Cd 1.6 to 3.2 eV too high.", "Energies are from the valence-band top, and states are counted down to −12 eV, or −17 for K 3p and Zn 3d. A shell may have gaps between its marks, so its centre is a mean and needn't be a level. Weight in a distant band can pull a mark far out, and the centre too.", "The shares of the highest filled and the lowest empty state are means over any states that are degenerate with them. Those within 0.3 eV can differ, since a flatter band nearby can outweigh that state.", "The remaining notes are on the crystal's structure and ground state.", "The gap in r²SCAN is typically 20 to 30% too narrow, by our tests."], "caution": "Some of these results are doubtful; see the notes after them.", "values": {"filled_shells": {"K 3p": {"electrons_per_atom": 6.0, "centre_eV": -12.74, "lower_mark_eV": -12.9, "upper_mark_eV": -12.6}, "Zn 3d": {"electrons_per_atom": 10.0, "centre_eV": -5.14, "lower_mark_eV": -5.4, "upper_mark_eV": -4.3}, "H 1s": {"electrons_per_atom": 1.6, "centre_eV": -1.54, "lower_mark_eV": -5.0, "upper_mark_eV": -0.2}}, "shares_within_0.3_eV_of_the_valence_band_top_percent": {"H 1s": 86, "Zn 3d": 7, "the rest": 7}, "shares_within_0.3_eV_of_the_conduction_band_bottom_percent": {"H 1s": 6, "the rest": 93}, "shares_of_the_highest_filled_state_percent": {"H 1s": 87, "Zn 3d": 7, "the rest": 6}, "shares_of_the_lowest_empty_state_percent": {"H 1s": 5, "the rest": 95}}, "structure": {"cell": {"a": 5.043, "b": 5.531, "c": 7.42, "beta": 104.04}, "sites": [["K", "2e", 0.2228, 0.25, 0.1114], ["Na", "2e", 0.8029, 0.25, 0.5032], ["Zn", "2e", 0.3687, 0.25, 0.7067], ["H", "2e", 0.3132, 0.25, 0.4789], ["H", "2e", 0.6934, 0.25, 0.8027], ["H", "4f", 0.2189, 0.009, 0.7624]], "relaxed_in": "r²SCAN", "starting_structure": "a calculated one from the Alexandria database"}, "ground_state": {"method": "r²SCAN", "program": "our DFT code", "energy_above_hull_meV_per_atom": 1, "magnetic_order": "none"}, "notes_on_the_results": {"notes": ["The highest energy at which K 3p holds most of the states is −12.62 eV, and the next band begins 7.10 eV above that.", "The rest of the states lies in shells that aren't named, such as most elements' outer s, or in no orbital, as between the atoms. At the conduction-band bottom it is so large that the named shells are a poor description. Most metals' empty p shells aren't projected on, so their neighbours' counts and shares take in part of that weight."]}, "run_times": {"this_property": ["Our DFT code, r²SCAN single point with density of states (14 atoms, 100 k-points, 960-point k-mesh for the density of states): 23 s on 16 vCPUs (Intel Xeon)."]}}